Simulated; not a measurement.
{"formula": "K5NaF6", "space_group": "C2/m", "property": "relaxed structure and formation energy", "method": {"name": "r²SCAN", "program": "dft", "known_error": "On oxides and halides in our tests, it missed measured formation enthalpies by 0.07 eV per atom and volumes by 1% on average. Its competing phases and elements may have used any of our builds. Put on one zero, their energies agreed within 0.13 meV per atom in nine of ten, but about one magnetic run in fifty ended in another state."}, "notes": ["A learned potential took the relaxation's first steps, and DFT finished it. No distortion of lower symmetry was looked for, except any that an order of spins or orbitals brings, so the crystal may be unstable against one.", "The hull is built from a list of measured and predicted phases of these elements, in the same method. Most of those were relaxed by a learned potential and then loosely by DFT, which in a few left the potential's cell as it was.", "A label such as K1 counts that element's sites, in the structure's order.", "The formation energy is relative to bcc K, bcc Na and F₂ molecules.", "Our list of phases has no other structure of this formula, so none was compared.", "The gap of a halide in r²SCAN is typically 25 to 35% too narrow, by our tests."], "values": {"formation_energy_eV_per_atom": -2.908, "energy_above_hull_meV_per_atom": 24, "cohesive_energy_eV_per_atom": 3.79, "band_gap_eV": 6.88, "gap_is_direct": true, "least_direct_gap_eV": 6.88, "density_g_per_cm3": 2.6, "volume_Å3_per_atom": 17.67, "magnetic_order": "none", "dimensions_of_bonding": 3, "is_polar": false, "nearest_neighbours_Å": {"Na–F": 2.44, "K–F": 2.59}, "neighbours": {"K1": "6 F (4 at 2.59 and 2 at 2.77 Å) [KF₆ octahedron, angles 84 to 96°]", "K2": "6 F (2 at 2.59, 2 at 2.60 and 2 at 2.74 Å) [KF₆ octahedron, angles 83 to 93°]", "K3": "6 F (4 at 2.62 and 2 at 2.63 Å) [KF₆ octahedron, angles 83 to 93°]", "Na": "6 F (2 at 2.44 and 4 at 2.46 Å) [NaF₆ octahedron]", "F1": "1 Na at 2.44 Å and 5 K (2 at 2.60, 2 at 2.62 and 1 at 2.77 Å)", "F2": "1 Na at 2.46 Å and 5 K at 2.59 to 2.74 Å"}, "shortest_distances_of_other_pairs_Å": {"K–K": 3.68, "K–Na": 3.68}, "lowest_mixture_of_other_formulas": [{"formula": "KF", "space_group": "Fm-3m", "share_of_atoms": 0.833, "formation_energy_eV_per_atom": -2.929, "structure_is_from": "the Materials Project"}, {"formula": "NaF", "space_group": "Fm-3m", "share_of_atoms": 0.167, "formation_energy_eV_per_atom": -2.951, "structure_is_from": "the Materials Project"}], "energy_above_that_mixture_meV_per_atom": 24}, "structure": {"cell": {"a": 6.388, "b": 11.061, "c": 6.37, "beta": 109.56}, "sites": [["K", "2a", 0, 0, 0], ["K", "4g", 0, 0.3328, 0], ["K", "4h", 0, 0.1667, 0.5], ["Na", "2d", 0, 0.5, 0.5], ["F", "4i", 0.2679, 0, 0.7359], ["F", "8j", 0.2364, 0.3435, 0.7394]], "relaxed_in": "r²SCAN", "before_relaxation": {"source": "a calculated one from the Alexandria database", "space_group": "C2/m", "cell": {"a": 6.501, "b": 11.267, "c": 6.491, "beta": 109.52}, "sites": [["K", "2a", 0, 0, 0], ["K", "4g", 0, 0.3339, 0], ["K", "4h", 0, 0.167, 0.5], ["Na", "2d", 0, 0.5, 0.5], ["F", "4i", 0.2666, 0, 0.7356], ["F", "8j", 0.2383, 0.3424, 0.7414]]}}, "notes_on_the_results": {"notes": ["The relaxed crystal is itself among the listed phases, one from Alexandria.", "No moments survive from a start with parallel spins.", "The band gap is direct, at Γ."]}, "run_times": {"relaxation_and_ground_state": ["The learned potential PET-MAD, first guess at the structure, which DFT may not use (12 atoms): 17 s on 4 vCPUs (AMD EPYC).", "r²SCAN single point, 2 runs (12 atoms): 24 s (36 k-points, spin-polarised) and 28 s (192 k-points) on 4 vCPUs (Intel Xeon).", "r²SCAN relaxation (12 atoms, 36 k-points, 4 steps): 23 s on 4 vCPUs (Intel Xeon).", "r²SCAN single point with band energies (12 atoms, 36 k-points, bands at 118 k-points): 8 s on 16 vCPUs (Intel Xeon).", "r²SCAN single point with band energies (12 atoms, 36 k-points, bands at 5 k-points): 12 s on 4 vCPUs (Intel Xeon).", "Together these used 9.1 vCPU-minutes."]}}